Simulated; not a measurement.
{"material": "R-3c ScBO₃(10-11) on Cmcm CsCuO(100)", "family": "junctions of semiconductors and insulators", "design": {"substrate": "CsCuO", "film": "ScBO3", "fit": 1}, "method": "One abrupt interface between two stoichiometric slabs in vacuum, at 0 K, with the film strained to the substrate. Indices are on the axes of each space group's standard setting. Each crystal was relaxed beforehand in r²SCAN+rVV10 in VASP. The learned potential PET-MAD ranked its faces and endings, and with D3 chose the arrangement, and but for magnetic metals and some other magnets set the film's thinning and inner displacements and each slab's far face, which DFT holds as they are. r²SCAN+rVV10 in our DFT code (PAW, 480 eV, dipole correction) relaxed up to 6 Å on each side of the interface, and the same atoms of each slab alone, for up to three pairs of endings. The values are those of the pair with the highest work of separation less the cost of its two cuts, which is the potential's less what the bare slabs gain in DFT. Band edges are those of the unstrained bulk crystals in HSE06, plus any spin–orbit shift from r²SCAN in VASP, lined up by the atoms' potentials in each slab's middle, and followed to the interface along any field there.", "check_against_measurements": {"summary": "The valence offsets were compared with published measurements on 103 pairs, whatever face was measured, and the conduction offsets on 40, many of them derived from measured gaps. They were 0.91 and 0.93 eV off (root mean square). Half of the valence offsets were within 0.38 eV, but 19 missed by over 1 eV, and the worst by 3.9 eV. Sorted afterwards, those with a face that is said to be made neutral by a partly filled plane, or with a warning of a field, did no better than predicting no change, and those with a gap of over 6 eV were about 1.2 eV off. The work and the dipole are unchecked. About a fifth of the library was added after this comparison: most of its magnets, ordered alloys and semimetals, every crystal of over 24 atoms, and those with Pr, Nd or a noble gas.", "properties": {"valence offset": {"bar": "missed, with a mean error in a change of 0.92 eV, against a bar of 0.35 and 1.76 for predicting no change", "least_change_taken_as_resolved": "0.95 eV"}, "conduction offset": {"bar": "missed, with a mean error in a change of 0.70 eV, against a bar of 0.35 and 1.42 for predicting no change", "least_change_taken_as_resolved": "0.95 eV"}}}, "known_limit": "Our DFT code often warns that a k-mesh, which is shifted off Γ, lacks the crystal's symmetry. For 107 bulk crystals with that warning, the HSE06 gaps were within 0.1 eV of VASP's. Its effect on the slabs is untested.", "warnings": ["Nothing tests how far the two crystals would react in time, or whether this interface could be grown. Other faces, endings or oxygen contents can give very different values."], "caution": "Some of these results are doubtful; see the notes after them.", "substrate": {"formula": "CsCuO", "space_group": "Cmcm", "lattice_lengths_A": [6.007, 10.218, 4.916], "face": "(100)", "cells_in_the_ending": 1, "outer_planes_before_relaxing": "Cs₂Cu₂O₂, Cs₂Cu₂O₂ at 3.0 Å", "on_the_relaxed_bare_face": "each element's outermost atom lies at a depth of 0.0 Å for Cs, 0.1 Å for Cu and 0.1 Å for O", "hse06_gap_eV": 2.19, "r2scan_rvv10_gap_without_spin_orbit_coupling_eV": 1.18, "spin_orbit_coupling_included": true, "bare_ionisation_energy_eV": 3.31, "bare_electron_affinity_eV": 1.12}, "film": {"formula": "ScBO3", "space_group": "R-3c", "lattice_lengths_A": [4.764, 4.764, 15.254], "face": "(10-11)", "cells_in_the_ending": 2, "outer_planes_before_relaxing": "ScO₂, B₂O₂ at 1.2 Å, Sc₂O₂ at 2.1 Å, O₂ at 2.3 Å", "on_the_relaxed_bare_face": "each element's outermost atom lies at a depth of 0.0 Å for O, 0.4 Å for Sc and 1.0 Å for B", "note": "The lattice lengths are the unstrained crystal's, and the bare levels the strained film's.", "hse06_gap_eV": 6.32, "r2scan_rvv10_gap_without_spin_orbit_coupling_eV": 4.82, "spin_orbit_coupling_included": false, "bare_ionisation_energy_eV": 7.77, "bare_electron_affinity_eV": 1.45}, "fit": "2 cells of ScBO₃(10-11) on 1 of CsCuO(100), with [1-210] along [001], in 50.2 Å² and 148 atoms; the film is strained by +3.2% and −3.0% in the plane and +0.0% along its normal", "values": {"valence_offset_eV": -4.08, "conduction_offset_eV": 0.05, "work_of_separation_J_per_m2": 1.03, "shortest_distance_across_A": 1.98, "interface_dipole_eV": 0.38, "alignment": "between types I and II, as the two conduction edges are nearly level"}, "standard_errors": {}, "definitions": {"valence_offset_eV": "The film's valence edge less the substrate's.", "conduction_offset_eV": "The film's conduction edge less the substrate's.", "work_of_separation_J_per_m2": "The energy to part the interface into two relaxed slabs, with the film still strained.", "shortest_distance_across_A": "The shortest distance between an atom of the substrate and one of the film.", "interface_dipole_eV": "How far joining raises the film's levels against the substrate's, from where a common vacuum level puts them."}, "search": ["the learned potential PET-MAD, with D3's dispersion, relaxed 32 placings, and has a work of separation of 1.19 J/m² for this one", "CsCuO ends, before relaxing and in one cell of its face, in Cs₂Cu₂O₂, Cs₂Cu₂O₂ at 3.0 Å", "ScBO₃(10-11) is made neutral by a partly filled outer plane, and ends, before relaxing and in 2 cells of its face, in ScO₂, B₂O₂ at 1.2 Å, Sc₂O₂ at 2.1 Å, O₂ at 2.3 Å"], "other_endings": [], "bonding": "shortest distance across 1.98 Å (Sc–O, the film's atom first); contacts within 1.17 times their covalent radii and 0.7 Å of both atoms' shortest: Sc–O 2.0 per nm² at 1.98 Å, O–Cs 11.9 per nm² at 2.98–3.51 Å, B–Cs 2.0 per nm² at 3.44 Å", "structure": {"cell_A": [[4.916, 0.0, 0.0], [0.0, 10.218, 0.0], [0.0, 0.0, 57.6]], "symbols": "Cs Cs Cu Cu O O Cs Cs Cu Cu O O Cs Cs Cu Cu O O Cs Cs Cu Cu O O Cs Cs Cu Cu O O Cs Cs Cu Cu O O Cs Cs Cu Cu O O Cs Cs Cu Cu O O O O Sc B O B O O O Sc Sc O O B O B O O O Sc Sc O O B O B O O O Sc Sc O O B O B O O O Sc Sc O O B O B O O O Sc Sc O O B O B O O O Sc Sc O O B O B O O O Sc Sc O O B O B O O O Sc Sc O O B O B O O O Sc Sc O O B O B O Sc O O", "substrate_atoms": 48, "positions_from_the_learned_potential_A": [[3.69, 8.2, 7.22], [1.23, 2.04, 7.22], [4.91, 5.12, 7.37], [2.45, 5.12, 7.37], [3.68, 3.78, 7.37], [1.22, 6.46, 7.37], [3.69, 3.24, 10.3], [1.24, 6.99, 10.3], [4.92, 0.0, 10.16], [2.46, 0.01, 10.16], [3.68, 8.88, 10.16], [1.23, 1.34, 10.15], [3.69, 8.38, 13.26], [1.23, 1.84, 13.26], [0.0, 5.11, 13.26], [2.46, 5.11, 13.26], [3.69, 3.76, 13.26], [1.23, 6.45, 13.26], [3.69, 3.27, 16.26], [1.23, 6.95, 16.26], [0.0, 0.0, 16.26], [2.46, 0.0, 16.26], [3.69, 8.87, 16.26], [1.23, 1.34, 16.26], [3.69, 8.38, 19.26], [1.23, 1.84, 19.26], [0.0, 5.11, 19.26], [2.46, 5.11, 19.26], [3.69, 3.76, 19.26], [1.23, 6.45, 19.26], [3.69, 3.27, 22.27], [1.23, 6.95, 22.27], [0.0, 0.0, 22.27], [2.46, 0.0, 22.27], [3.69, 8.87, 22.27], [1.23, 1.34, 22.27], [3.62, 8.37, 25.28], [1.33, 1.93, 25.36], [0.03, 5.13, 25.18], [2.49, 5.15, 25.23], [3.71, 3.82, 25.2], [1.25, 6.48, 25.23], [4.77, 2.96, 29.6], [0.77, 6.49, 28.28], [4.34, 9.81, 28.26], [1.92, 9.83, 28.21], [3.12, 8.45, 28.6], [0.66, 0.83, 27.88], [2.09, 9.91, 49.95], [4.85, 7.36, 50.38], [3.06, 8.12, 49.95], [2.9, 0.63, 49.28], [4.18, 0.84, 49.59], [0.56, 6.67, 49.38], [1.95, 6.49, 49.45], [3.85, 8.79, 48.25], [1.38, 3.86, 48.41], [0.56, 0.02, 48.37], [2.94, 5.01, 48.18], [2.28, 1.16, 48.16], [4.77, 6.24, 48.27], [3.01, 8.55, 47.2], [1.65, 8.55, 47.37], [0.6, 3.52, 47.37], [4.12, 3.48, 47.43], [4.72, 0.72, 46.51], [2.25, 5.87, 46.48], [0.5, 7.1, 46.35], [2.98, 2.0, 46.38], [3.65, 8.23, 46.03], [1.22, 3.2, 46.15], [0.5, 0.45, 45.35], [1.89, 0.44, 45.36], [2.97, 5.57, 45.32], [4.34, 5.55, 45.37], [1.22, 7.91, 44.5], [3.68, 2.8, 44.5], [2.97, 9.15, 44.35], [0.51, 4.04, 44.35], [4.72, 0.17, 44.19], [2.26, 5.28, 44.19], [0.52, 7.61, 43.35], [4.05, 7.61, 43.35], [2.97, 2.5, 43.35], [1.59, 2.5, 43.35], [2.26, 9.94, 42.51], [4.72, 4.83, 42.51], [2.97, 6.07, 42.36], [0.51, 0.96, 42.36], [1.22, 7.32, 42.2], [3.68, 2.21, 42.2], [2.96, 9.64, 41.36], [4.35, 9.64, 41.36], [0.5, 4.53, 41.36], [1.89, 4.54, 41.36], [3.68, 6.87, 40.52], [1.22, 1.76, 40.52], [0.51, 8.11, 40.36], [2.97, 3.0, 40.36], [2.26, 9.34, 40.21], [4.72, 4.24, 40.21], [2.97, 6.57, 39.37], [1.59, 6.57, 39.37], [0.52, 1.46, 39.37], [4.05, 1.46, 39.37], [4.72, 8.9, 38.53], [2.26, 3.79, 38.53], [0.51, 5.03, 38.37], [2.97, 10.14, 38.37], [3.68, 6.27, 38.22], [1.22, 1.16, 38.22], [0.5, 8.6, 37.38], [1.89, 8.6, 37.38], [2.96, 3.49, 37.38], [4.35, 3.49, 37.38], [1.22, 5.82, 36.54], [3.68, 0.71, 36.54], [2.97, 7.06, 36.38], [0.51, 1.95, 36.38], [4.72, 8.3, 36.23], [2.26, 3.19, 36.23], [0.51, 5.54, 35.38], [4.04, 5.54, 35.36], [2.98, 0.4, 35.42], [1.61, 0.45, 35.32], [2.31, 7.95, 34.64], [4.68, 2.78, 34.55], [2.94, 4.01, 34.37], [0.55, 9.07, 34.43], [1.21, 5.28, 34.21], [3.72, 0.08, 34.29], [2.96, 7.62, 33.48], [4.34, 7.64, 33.34], [0.38, 2.48, 33.34], [1.77, 2.55, 33.25], [3.66, 4.84, 32.54], [1.17, 9.95, 32.5], [0.48, 6.04, 32.37], [2.93, 0.93, 32.67], [2.17, 7.33, 32.41], [4.52, 2.11, 32.29], [3.03, 5.38, 31.42], [1.75, 5.09, 31.05], [0.4, 9.47, 31.46], [3.94, 9.77, 31.39], [2.96, 8.16, 30.58], [3.87, 6.24, 30.69], [0.92, 8.64, 30.51]], "relaxed_positions_A": [[3.69, 8.2, 7.22], [1.23, 2.04, 7.22], [4.91, 5.12, 7.37], [2.45, 5.12, 7.37], [3.68, 3.78, 7.37], [1.22, 6.46, 7.37], [3.69, 3.24, 10.3], [1.24, 6.99, 10.3], [4.92, 0.0, 10.16], [2.46, 0.01, 10.16], [3.68, 8.88, 10.16], [1.23, 1.34, 10.15], [3.69, 8.38, 13.26], [1.23, 1.84, 13.26], [0.0, 5.11, 13.26], [2.46, 5.11, 13.26], [3.69, 3.76, 13.26], [1.23, 6.45, 13.26], [3.69, 3.27, 16.26], [1.23, 6.95, 16.26], [0.0, 0.0, 16.26], [2.46, 0.0, 16.26], [3.69, 8.87, 16.26], [1.23, 1.34, 16.26], [3.69, 8.38, 19.26], [1.23, 1.84, 19.26], [0.0, 5.11, 19.26], [2.46, 5.11, 19.26], [3.69, 3.76, 19.26], [1.23, 6.45, 19.26], [3.69, 3.27, 22.27], [1.23, 6.95, 22.27], [0.0, 0.0, 22.27], [2.46, 0.0, 22.27], [3.69, 8.87, 22.27], [1.23, 1.34, 22.27], [3.6, 8.39, 25.22], [1.26, 1.92, 25.31], [-0.01, 5.14, 25.21], [2.46, 5.15, 25.28], [3.68, 3.82, 25.27], [1.22, 6.48, 25.24], [4.56, 3.02, 29.4], [0.78, 6.53, 28.16], [4.39, 9.83, 28.26], [1.96, 9.87, 28.24], [3.15, 8.47, 28.58], [0.7, 0.89, 27.97], [2.1, 9.93, 49.92], [4.87, 7.39, 50.35], [3.07, 8.14, 49.91], [2.91, 0.65, 49.25], [4.2, 0.86, 49.56], [0.57, 6.7, 49.35], [1.97, 6.52, 49.41], [3.87, 8.82, 48.22], [1.39, 3.89, 48.38], [0.58, 0.04, 48.33], [2.96, 5.03, 48.15], [2.29, 1.19, 48.12], [4.78, 6.26, 48.24], [3.03, 8.58, 47.16], [1.67, 8.57, 47.34], [0.62, 3.54, 47.33], [4.14, 3.5, 47.39], [4.74, 0.74, 46.47], [2.27, 5.89, 46.44], [0.52, 7.12, 46.32], [3.0, 2.03, 46.34], [3.66, 8.25, 46.0], [1.24, 3.22, 46.11], [0.52, 0.47, 45.31], [1.91, 0.47, 45.32], [2.98, 5.59, 45.29], [4.36, 5.57, 45.34], [1.24, 7.93, 44.47], [3.69, 2.82, 44.47], [2.99, 9.17, 44.31], [0.53, 4.06, 44.31], [4.73, 0.19, 44.15], [2.28, 5.3, 44.15], [0.53, 7.64, 43.32], [4.06, 7.63, 43.32], [2.99, 2.53, 43.32], [1.6, 2.53, 43.32], [2.28, 9.97, 42.48], [4.74, 4.86, 42.48], [2.98, 6.1, 42.32], [0.53, 0.99, 42.32], [1.24, 7.34, 42.16], [3.7, 2.23, 42.16], [2.98, 9.67, 41.32], [4.37, 9.67, 41.32], [0.52, 4.56, 41.32], [1.91, 4.56, 41.32], [3.69, 6.89, 40.49], [1.24, 1.78, 40.49], [0.53, 8.13, 40.33], [2.99, 3.02, 40.33], [2.28, 9.37, 40.17], [4.73, 4.26, 40.17], [2.99, 6.59, 39.33], [1.6, 6.59, 39.33], [0.53, 1.48, 39.33], [4.06, 1.48, 39.33], [4.74, 8.92, 38.5], [2.28, 3.81, 38.5], [0.53, 5.05, 38.34], [2.98, 10.16, 38.34], [3.7, 6.3, 38.18], [1.24, 1.19, 38.18], [0.52, 8.62, 37.34], [1.91, 8.62, 37.34], [2.98, 3.51, 37.34], [4.37, 3.51, 37.34], [1.24, 5.84, 36.51], [3.69, 0.73, 36.51], [2.99, 7.08, 36.35], [0.53, 1.98, 36.35], [4.73, 8.32, 36.19], [2.28, 3.21, 36.19], [0.53, 5.56, 35.34], [4.05, 5.56, 35.34], [3.0, 0.43, 35.38], [1.62, 0.47, 35.31], [2.34, 7.97, 34.62], [4.7, 2.79, 34.52], [2.95, 4.02, 34.31], [0.57, 9.1, 34.37], [1.22, 5.29, 34.17], [3.72, 0.11, 34.24], [2.99, 7.63, 33.46], [4.37, 7.66, 33.34], [0.41, 2.49, 33.3], [1.8, 2.55, 33.23], [3.69, 4.86, 32.53], [1.19, 9.95, 32.47], [0.5, 6.07, 32.28], [2.97, 0.94, 32.58], [2.22, 7.31, 32.4], [4.55, 2.13, 32.25], [3.05, 5.38, 31.41], [1.78, 5.08, 31.03], [0.42, 9.42, 31.44], [3.96, 9.75, 31.37], [2.99, 8.14, 30.53], [3.9, 6.23, 30.67], [0.9, 8.53, 30.54]], "largest_force_eV_per_A": 0.069}, "notes_on_the_results": {"warnings": ["ScBO₃'s bare levels, and so the dipole, are those of its partly filled plane, and may be far from a real surface's. So may the line-up, where the crystals hardly bond.", "The joined cell has rearranged, moving an atom of Cs in CsCuO by 1.4 Å and an atom of O in ScBO₃ by 2.1 Å, and another search could end elsewhere.", "The crystals have begun to react or mix, and the values include that. These atoms have lost at least half of their shortest bonds to their own crystal, and are bonded to the other: 1 Cs of CsCuO (from O to O).", "The calculated cell of CsCuO differs in shape from its measured one by over 5%, so the fit and the strains may not be the real crystal's.", "Alone, the slab of ScBO₃ has rearranged, moving an atom of O by 2.2 Å, much as in the joined cell. Its bare levels are that slab's, and the work is measured against it."]}, "run_times": ["structure search with the learned potential PET-MAD and D3 (148 atoms): 557 s on 16 vCPUs (AMD EPYC).", "r²SCAN+rVV10 potentials and edges of a bulk crystal in our DFT code, 2 runs (6 to 10 atoms): 5 s each on 16 vCPUs (AMD EPYC).", "HSE06 band edges of a bulk crystal in our DFT code, 2 runs (6 to 10 atoms): 8 to 11 s each on 16 vCPUs (AMD EPYC, Intel Xeon).", "r²SCAN+rVV10 relaxation of a slab in our DFT code, 3 runs (48 to 148 atoms): 64 to 2,929 s each on 16 vCPUs (AMD EPYC, Intel Xeon).", "r²SCAN+rVV10 single point of a slab in our DFT code, 3 runs (48 to 148 atoms): 18 to 347 s each on 16 vCPUs (AMD EPYC, Intel Xeon)."]}